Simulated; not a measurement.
{"formula": "Ba5Pt2O9", "space_group": "P321", "property": "point defect", "of": {"defect": "interstitial H"}, "method": {"name": "DD-RSH-CAM supercell at one k-point, with the atoms held where r²SCAN left them after a search in PBEsol, and corrected for its size", "program": "VASP 6.6.1, with our DFT code for the band gap and the permittivities, and pydefect 0.10.1 for the correction"}, "notes": ["Charges from +1 to −1 were calculated, in a supercell of 96 atoms whose images lie 10.2 Å apart. There, at one mean-value k-point, away from Γ, VASP relaxed twelve defect structures with PBEsol, and then, with r²SCAN, the best at each charge that the defect held. A relaxation stops, often at its first step in the second functional, once it is predicted to gain under 4 meV more in the first or 8 meV in the second, and that gain is counted. One that runs out of steps may have up to 50 meV left. The size correction (after Kumagai and Oba) uses a static permittivity of 16.1 to 19.2 by axis.", "Only its likeliest places were calculated, so a lower one may have been missed. Only the nearest neighbours are listed, so longer bonds may be left out.", "The remaining notes are on the crystal's structure and ground state.", "In our tests on compounds of Rh, Ir, Pd, Pt or Au with oxygen or a halogen, the gap in r²SCAN was typically 30 to 50% narrower than HSE06's, which may itself be too wide.", "With spin–orbit coupling a gap in r²SCAN is usually too narrow, so it needn't be nearer the real one than the gap without."], "caution": "Some of these results are doubtful; see the notes after them.", "structure": {"cell": {"a": 10.188, "c": 8.926}, "sites": [["Ba", "1a", 0, 0, 0], ["Ba", "2d", "1/3", "2/3", 0.2466], ["Ba", "3e", 0.6339, 0, 0], ["Ba", "3f", 0.6697, 0, 0.5], ["Ba", "6g", 0.0313, 0.3347, 0.7361], ["Pt", "2c", 0, 0, 0.3458], ["Pt", "2d", "1/3", "2/3", 0.5912], ["Pt", "2d", "1/3", "2/3", 0.9001], ["O", "3f", 0.1484, 0, 0.5], ["O", "6g", 0.0069, 0.8329, 0.2215], ["O", "6g", 0.1718, 0.6497, 0.7458], ["O", "6g", 0.1754, 0.4897, 0.0251], ["O", "6g", 0.1764, 0.4938, 0.4664]], "relaxed_in": "r²SCAN", "starting_structure": "a calculated one from the Materials Project"}, "values": {"host_band_gap_eV": 5.04, "stable_charges": [1, 0, -1], "transition_levels": [{"charges": "+1/0", "above_valence_band_eV": 2.8, "below_conduction_band_eV": 2.24}, {"charges": "0/-1", "above_valence_band_eV": 2.86, "below_conduction_band_eV": 2.19}]}, "ground_state": {"method": "r²SCAN", "program": "our DFT code", "energy_above_hull_meV_per_atom": 0, "magnetic_order": "none"}, "notes_on_the_results": {"notes": ["VASP then ran DD-RSH-CAM on four of the defect's structures and on the perfect cell, with the atoms held. Those are the states that were stable in r²SCAN or might become so, and the hybrid hasn't tested any other charge. The valence-band top is the perfect cell's highest level, moved by r²SCAN's step from its k-point to the true top, and the gap of 5.0 eV is DD-RSH-CAM's by our DFT code. These values leave out spin–orbit coupling, which narrows the ground state's gap by 0.12 eV. DD-RSH-CAM's share of exact exchange falls from 100% at short range to 22% at long range, which is the inverse of the crystal's electronic permittivity, and is half way between at 0.4 Å. Where a band edge is made of d levels whose shell isn't full, DD-RSH-CAM's gap can be far too wide: by 1 to 3 eV in the monoxides from MnO to NiO (Liu et al., 2020, J. Phys.: Condens. Matter 32, 015502). In our tests it is 0.7 eV too wide in TiO₂, whose shell is empty, and in LiCoO₂, whose cobalt has no moment, it is 6.5 eV where HSE06 gives 4.2.", "As the Fermi level rises through the gap, the defect's charge goes from +1 to 0, then −1. (+1/0) lies 2.80 eV above the valence-band top and 2.24 eV below the conduction-band bottom. (0/−1) lies 2.86 eV above the valence-band top and 2.19 eV below the conduction-band bottom.", "Counting from the valence-band top, the study from r²SCAN's energies, in HSE06's gap of 3.7 eV, has (+1/0) at 2.10 eV; (0/−1) at 2.11 eV. That puts (+1/0) 1.57 eV and (0/−1) 1.56 eV below HSE06's conduction-band bottom.", "At a charge of +1, it has 1 O at 1.02 Å. At a charge of 0, with one unpaired electron and 61% of the atoms' spin on one Pt, it has 1 O at 1.03 Å. At a charge of −1, it has 1 O at 1.02 Å, and one O atom has moved 1.1 Å towards it.", "In r²SCAN the lowest state at a charge of −1 came from the proton's own structure, and lies 0.33 eV below the best from the other starting structures. From +1 to that state the H stays bonded to O, and one Pt–O bond lengthens from 2.09 to 2.88 Å.", "The charge 0 is stable by only 0.03 eV, which is within this method's error, so it may not be stable at all.", "The remaining notes are on the crystal's structure and ground state.", "The ground state's band edges weren't searched for again with spin–orbit coupling, so its gap with that may be too wide."], "on_the_method": {"known_error": "This sort of defect wasn't checked systematically, but donors' levels deeper than 0.1 eV were 0.4 eV from measured ones on average, and anion vacancies' 0.2 eV."}}, "run_times": {"this_property": ["Our DFT code, r²SCAN DFPT permittivity and Born charges with their ground state (48 atoms, 3×3×3 k-mesh, further k-points of its own for the field's response): 45 s on 16 vCPUs (AMD EPYC).", "Our DFT code, RPA@r²SCAN dielectric matrix at one q-point with its ground state (48 atoms, 1 k-point, 3,347 empty bands, 100 eV screening cutoff): 3.2 min on 16 vCPUs (AMD EPYC).", "Our DFT code, DD-RSH-CAM single point (48 atoms, 18 k-points): 6.7 min on 32 vCPUs (AMD EPYC).", "Our DFT code, DD-RSH-CAM's screened stand-in single point with band energies (48 atoms, 18 k-points, bands at 1 k-point): 7.5 min on 32 vCPUs (AMD EPYC).", "Our DFT code, r²SCAN single point (48 atoms, 18 k-points): 55 s on 4 vCPUs (AMD EPYC).", "Our DFT code, HSE06 single point with band energies (48 atoms, 18 k-points, bands at 1 k-point): 6.2 min on 32 vCPUs (AMD EPYC).", "Our DFT code, r²SCAN single point with band energies (48 atoms, 36 k-points, bands at 4 k-points): 20 s on 16 vCPUs (AMD EPYC).", "Our DFT code, r²SCAN DFPT Γ-point phonons, permittivity and Born charges with their ground state (48 atoms, 3×3×3 k-mesh, further k-points of its own for the field's response): 7.3 min on 16 vCPUs (AMD EPYC).", "pydefect, finite-size charge corrections, 16 runs: 2 to 4 s each on 4 vCPUs, summing to 41 s.", "Its runs, timed or not, include those on the perfect crystal, and the semilocal search for the defect's structures."]}}